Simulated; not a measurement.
{"formula": "GdTmAg2O4", "space_group": "P-3m1", "property": "magnetic ground state among collinear orders", "method": {"name": "r²SCAN", "program": "our DFT code", "known_error": "On compounds whose moments are Gd's in our tests, it told rightly whether a magnet has a net moment or is an antiferromagnet in 74 of 88, and gave a net moment to 14 of the 68 antiferromagnets. Its competing phases and elements may have used any of our builds. Put on one zero, their energies agreed within 0.13 meV per atom in nine of ten, but about one magnetic run in fifty ended in another state."}, "notes": ["The moments are spins alone, and a site's is that within a sphere whose radius is about 0.4 of its atom's shortest bond.", "Tm is calculated as trivalent, with its 4f electrons held in the core, so their moment and levels are left out. Its PAW file is pslibrary's, regenerated with an added f projector that was set by agreement with VASP.", "Tm's empty 4f level may really lie below the conduction band, and narrow the gap.", "The gap in r²SCAN is usually too narrow, unless a real 4f level lies inside it.", "The nearest spins form triangles, whose three spins can't all be opposed. So a non-collinear order, which this search leaves out, may be lower."], "caution": "Some of these results are doubtful; see the notes after them.", "values": {"magnetic_order_without_the_4f_moments_of_Tm": "antiferromagnetic", "kind_of_order_is_decided_in_this_method": true, "net_moment_without_the_4f_moments_of_Tm_μB_per_formula_unit": 0.0, "site_moments_without_the_4f_moments_of_Tm_μB": {"Gd": [6.84, -6.84]}, "list_of_orders": [{"order": "the ground state's order (spins opposed in 2/3 of the Gd–Gd pairs at 3.50 Å, 2/3 at 6.06 Å and all at 12.42 Å)", "energy_meV_per_magnetic_atom": -5.4}, {"order": "spins opposed in 2/3 of the Gd–Gd pairs at 3.50 Å, 2/3 at 6.06 Å and none at 12.42 Å", "energy_meV_per_magnetic_atom": -5.4}, {"order": "spins opposed in 2/3 of the Gd–Gd pairs at 3.50 Å, 1/3 at 6.06 Å and none at 12.42 Å", "energy_meV_per_magnetic_atom": -5.4}, {"order": "spins opposed in 1/3 of the Gd–Gd pairs at 3.50 Å, 2/3 at 6.06 Å and none at 12.42 Å", "energy_meV_per_magnetic_atom": -2.7}, {"order": "parallel spins", "energy_meV_per_magnetic_atom": 0}]}, "structure": {"cell": {"a": 3.497, "c": 12.419}, "sites": [["Ag", "2d", "1/3", "2/3", 0.2536], ["Gd", "1a", 0, 0, 0], ["Tm", "1b", 0, 0, 0.5], ["O", "2d", "1/3", "2/3", 0.0879], ["O", "2d", "1/3", "2/3", 0.4194]], "relaxed_in": "r²SCAN", "starting_structure": "a calculated one from the Open Quantum Materials Database"}, "ground_state": {"method": "r²SCAN", "program": "our DFT code", "energy_above_hull_meV_per_atom": 13}, "notes_on_the_results": {"notes": ["By their coarse meshes of k-points, the list's energies can be several meV off.", "Spins are opposed in 2/3 of the Gd–Gd pairs at 3.50 Å. The spins form alternating (011) layers, 2.9 Å apart.", "This is the lowest state found from six collinear starts. The list's distances and energies, per Gd, are from rougher runs with fewer k-points, on the structure relaxed from parallel spins. With the full k-points, and relaxed only where that promised a gain, this state lies 5.4 meV per Gd below parallel spins. Relaxing this order promised next to no gain, so its structure is the one to which the parallel start relaxed. The list leaves out further states, from 0.0 up."]}}